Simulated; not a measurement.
{"material": "amorphous SiO₂/largely crystalline HfO₂ with an oxide layer of Nb", "family": "dipole layers between amorphous silica and largely crystalline hafnia", "design": {"dopant": "Nb", "codopant": null, "share": 50}, "added_cations_1e14_per_cm2": {"Nb": 7.26}, "method": "Learned potentials made this structure. NEP89 quenched the two films, and PET-MAD relaxed them, and then, with every mass set to 25 u, melted the middle of the stack at 5000 K, held it at 3200 K for 4.5 ps, cooled it to 1400 K in 9 ps and then to 100 K, and relaxed it. r²SCAN at 500 eV (PAW, Γ point, dipole correction) then relaxed it for up to 12 steps, towards 0.12 eV/Å. Atoms tagged 0 stayed where the potentials put them, and those tagged 2 moved as one body. The undoped stacks' and crystalline oxides' values were calculated beforehand in the DFT code, with the same PAW files. A threshold shift is the vacuum step of a blank, which is the same stack with a layer of HfO₂, less this stack's.", "check_against_measurements": "This method missed its check: for six elements, differences between mean shifts were 0.32 V off, where 0.25 was allowed and predicting no change gives 0.44. That supports a large change's direction, and not its size. The other quantities are unchecked. No measured shift was compared for Nb.", "limits": "There is no silicon channel, gate metal or fixed charge, and the layer was put at the interface by hand. The potentials have no explicit long-range electrostatics. PET-MAD's energies favour large dipoles more than r²SCAN's do, so it probably exaggerates differences between layers. The slab's free faces can set its gap. The melt's height is fixed by an assumed volume for each oxide, which the added thickness mostly repeats.", "note": "This is one small glass. Its step scatters from glass to glass by 0.6 to 1.2 V, depending on the layer, so only the mean of many is a prediction. A state's shares are as the DFT code divides it among the atoms, and another division would give other shares.", "zero_of_the_shifts": "The blank only adds HfO₂ to HfO₂, which should shift nothing, yet its vacuum step lies 0.26 ± 0.05 V from that of the stack with no layer, for an unknown cause. So the zero of these shifts is unsure by about that much, and those from the blank were mostly more negative than the measured ones. This layer's mean shift is negative from the blank and positive from the stack with no layer, so the calculation doesn't show which way it moves a threshold.", "threshold_shift_of_all_cells_V": {"mean": -0.194, "standard_error": 0.054, "cells": 128, "mean_from_the_stack_with_no_layer": 0.071}, "r2SCAN": {"vacuum_step_hafnia_less_silica_eV": -1.942, "slab_gap_eV": 3.217, "highest_filled_state_shares": {"O": 0.94, "Si": 0.03, "Hf": 0.0, "Nb": 0.02}, "lowest_empty_state_shares": {"O": 0.31, "Si": 0.0, "Hf": 0.03, "Nb": 0.66}, "threshold_shift_V": 0.944, "largest_force_left_eV_per_angstrom": 0.097, "dopants": {"Nb": {"effective_coordination_number": 4.68, "oxygen_bond_angstrom": 1.914, "share_of_its_oxygens_on_Si": 0.13, "share_of_its_oxygens_on_Hf": 0.55}}, "Si_O_Si_bridges": 46, "oxygens_on_one_Si": 4, "O_O_bonds": 0}, "structure_from_the_learned_potentials": {"cell_angstrom": [10.5, 10.5, 30.0], "elements": "O O Si Si Si Si O Si O O O Si O O O O O O O O Si Si Si Si O O O O O O O Si O O O O O O Si O Si O O O Si Si Si Si O O Si Si Si O O O Si O O O O O O Si Si Si O O O O O O Hf O O O Hf O Hf O O Hf Hf O Hf O O O O Hf O Hf Hf O O O O O O O O O O O O O O O O Hf O O Hf Hf O Hf O O O O Hf Hf Hf O Hf Hf Hf Hf O O O O O O Hf O O O O Hf Hf O O Hf O O O Nb O O O O Nb O O O Nb O O Nb O Nb O O O O Nb Nb O O Nb O", "tags": "0100001111100111010100100100001000100110110110111110111110110001001100001121112222212221222111221122212121111112122221121212122112112221121121211111111111111111111111111111", "positions_angstrom": [[1.488, 1.186, 7.081], [3.643, 1.449, 10.154], [5.208, 3.607, 6.426], [2.001, 6.512, 8.646], [0.108, 1.765, 7.776], [2.524, 10.424, 6.856], [0.213, 3.636, 11.258], [7.926, 0.953, 12.077], [0.716, 3.63, 14.715], [3.808, 0.351, 12.5], [6.741, 2.032, 11.96], [10.142, 4.735, 8.076], [2.964, 9.984, 8.374], [9.774, 8.72, 10.502], [4.694, 9.575, 10.322], [5.856, 9.173, 12.619], [0.076, 7.246, 5.282], [9.41, 8.292, 13.139], [6.92, 10.474, 6.294], [2.88, 2.688, 12.735], [5.449, 0.636, 6.628], [6.545, 5.991, 6.567], [4.596, 5.407, 11.686], [3.738, 6.014, 6.29], [5.057, 3.62, 8.042], [6.642, 3.82, 10.024], [7.717, 6.801, 5.811], [5.443, 2.107, 5.949], [2.614, 6.814, 5.458], [1.752, 9.341, 5.924], [2.317, 7.14, 10.072], [5.653, 4.68, 9.105], [9.348, 0.839, 7.267], [1.266, 7.563, 7.65], [7.414, 7.932, 10.844], [9.539, 5.99, 7.255], [3.376, 6.123, 7.875], [3.393, 8.338, 12.212], [9.459, 4.664, 10.967], [9.103, 8.836, 6.397], [4.447, 9.484, 11.929], [0.067, 1.724, 9.385], [10.342, 3.314, 7.296], [9.405, 1.549, 11.873], [6.762, 3.59, 11.613], [9.23, 7.217, 6.211], [2.978, 1.451, 11.655], [6.59, 7.761, 12.254], [4.468, 5.152, 10.087], [9.179, 4.498, 9.369], [0.146, 2.026, 10.974], [4.172, 0.146, 9.253], [2.471, 7.154, 11.685], [8.217, 4.225, 11.929], [9.715, 6.201, 11.302], [1.068, 7.542, 12.295], [10.061, 7.709, 11.783], [7.96, 9.428, 8.491], [1.402, 1.146, 11.47], [7.731, 10.455, 10.848], [6.523, 4.466, 6.0], [3.907, 4.44, 5.862], [3.986, 0.092, 6.108], [8.228, 9.13, 10.087], [1.427, 7.761, 6.034], [8.323, 10.082, 7.065], [5.453, 4.208, 12.362], [3.094, 5.73, 12.198], [5.176, 6.732, 6.1], [1.083, 5.178, 8.686], [6.45, 5.825, 8.218], [5.37, 0.556, 8.247], [7.624, 1.714, 20.534], [7.532, 6.99, 16.207], [7.646, 4.228, 22.896], [2.221, 7.965, 17.794], [6.034, 9.382, 19.391], [10.415, 6.38, 18.736], [7.647, 8.008, 24.275], [0.652, 6.762, 22.693], [4.147, 4.233, 22.905], [5.897, 5.344, 23.179], [4.145, 8.011, 24.28], [3.702, 8.507, 20.019], [5.897, 0.1, 23.187], [0.647, 4.232, 22.905], [9.396, 1.463, 24.668], [4.102, 5.211, 19.228], [2.396, 1.467, 24.675], [4.146, 2.763, 24.299], [5.897, 1.465, 24.665], [0.496, 6.96, 20.653], [7.702, 6.986, 20.593], [7.536, 5.608, 19.1], [2.397, 9.16, 24.712], [2.397, 3.912, 24.718], [2.308, 6.023, 21.016], [9.424, 0.401, 21.039], [9.393, 3.908, 24.717], [0.65, 9.486, 22.895], [4.139, 1.514, 22.712], [7.655, 0.31, 19.11], [2.395, 6.717, 24.658], [4.365, 2.751, 18.45], [7.645, 1.51, 22.71], [9.538, 1.354, 16.344], [0.707, 0.894, 18.994], [5.933, 5.506, 20.986], [5.808, 2.886, 20.639], [2.538, 3.885, 18.516], [1.405, 0.922, 14.948], [4.135, 6.762, 22.694], [9.444, 9.603, 19.468], [0.649, 8.01, 24.28], [5.899, 9.156, 24.707], [2.397, 0.106, 23.193], [7.647, 9.482, 22.889], [0.692, 3.766, 19.313], [4.443, 0.269, 18.919], [4.145, 9.487, 22.895], [2.459, 9.653, 19.07], [0.646, 2.763, 24.3], [4.203, 1.602, 20.542], [9.398, 6.713, 24.647], [0.737, 2.043, 20.62], [9.397, 5.343, 23.179], [2.396, 5.35, 23.184], [4.202, 6.726, 20.613], [5.904, 0.322, 21.062], [5.9, 3.909, 24.718], [9.443, 4.284, 17.119], [2.464, 0.394, 20.941], [5.895, 6.716, 24.646], [0.648, 1.515, 22.712], [7.647, 2.761, 24.296], [9.325, 8.144, 20.997], [9.41, 5.566, 20.994], [9.395, 9.153, 24.705], [9.335, 2.88, 20.656], [4.272, 1.324, 17.034], [9.398, 0.1, 23.188], [5.992, 8.023, 20.853], [7.645, 6.756, 22.691], [9.246, 4.363, 19.172], [10.469, 7.352, 15.718], [1.974, 5.257, 17.106], [7.844, 8.376, 19.064], [5.986, 4.346, 19.212], [0.874, 8.787, 19.933], [7.246, 7.242, 13.609], [2.684, 0.005, 17.136], [7.978, 2.72, 14.919], [9.379, 3.931, 15.322], [2.637, 2.912, 20.452], [5.465, 6.724, 11.821], [9.029, 5.506, 14.569], [2.215, 2.494, 14.527], [8.372, 9.437, 15.582], [7.547, 3.124, 18.929], [0.985, 6.809, 17.203], [5.802, 4.797, 17.37], [8.701, 7.657, 14.844], [4.654, 6.794, 15.448], [1.884, 2.441, 17.189], [5.381, 8.054, 17.989], [10.499, 9.642, 17.537], [7.836, 0.781, 15.443], [0.752, 0.749, 16.941], [3.839, 2.452, 15.422], [6.149, 0.818, 16.323], [5.759, 6.662, 16.758], [7.805, 0.411, 13.597]]}, "structure_after_r2SCAN": {"cell_angstrom": [10.5, 10.5, 30.0], "elements": "O O Si Si Si Si O Si O O O Si O O O O O O O O Si Si Si Si O O O O O O O Si O O O O O O Si O Si O O O Si Si Si Si O O Si Si Si O O O Si O O O O O O Si Si Si O O O O O O Hf O O O Hf O Hf O O Hf Hf O Hf O O O O Hf O Hf Hf O O O O O O O O O O O O O O O O Hf O O Hf Hf O Hf O O O O Hf Hf Hf O Hf Hf Hf Hf O O O O O O Hf O O O O Hf Hf O O Hf O O O Nb O O O O Nb O O O Nb O O Nb O Nb O O O O Nb Nb O O Nb O", "tags": "0100001111100111010100100100001000100110110110111110111110110001001100001121112222212221222111221122212121111112122221121212122112112221121121211111111111111111111111111111", "positions_angstrom": [[1.488, 1.186, 7.081], [3.692, 1.476, 10.111], [5.208, 3.607, 6.426], [2.001, 6.512, 8.646], [0.108, 1.765, 7.776], [2.524, 10.424, 6.856], [0.268, 3.714, 11.222], [8.032, 0.986, 12.052], [1.127, 3.757, 14.593], [3.844, 0.38, 12.468], [6.821, 2.041, 11.983], [10.142, 4.735, 8.076], [2.964, 9.984, 8.374], [9.856, 8.734, 10.394], [4.704, 9.574, 10.317], [5.886, 9.21, 12.626], [0.076, 7.246, 5.282], [9.537, 8.41, 13.007], [6.92, 10.474, 6.294], [3.107, 2.8, 12.617], [5.449, 0.636, 6.628], [6.545, 5.991, 6.567], [4.694, 5.442, 11.719], [3.738, 6.014, 6.29], [5.057, 3.62, 8.042], [6.641, 3.799, 10.018], [7.717, 6.801, 5.811], [5.443, 2.107, 5.949], [2.614, 6.814, 5.458], [1.752, 9.341, 5.924], [2.366, 7.132, 10.066], [5.653, 4.68, 9.105], [9.348, 0.839, 7.267], [1.266, 7.563, 7.65], [7.48, 7.999, 10.864], [9.539, 5.99, 7.255], [3.376, 6.123, 7.875], [3.42, 8.358, 12.218], [9.483, 4.7, 10.931], [9.103, 8.836, 6.397], [4.479, 9.501, 11.924], [0.107, 1.742, 9.387], [10.342, 3.314, 7.296], [9.49, 1.624, 11.865], [6.815, 3.593, 11.605], [9.23, 7.217, 6.211], [3.069, 1.513, 11.616], [6.681, 7.823, 12.287], [4.523, 5.2, 10.121], [9.166, 4.492, 9.351], [0.223, 2.099, 10.959], [4.172, 0.146, 9.253], [2.541, 7.146, 11.676], [8.262, 4.249, 11.904], [9.702, 6.25, 11.216], [1.11, 7.46, 12.252], [10.14, 7.733, 11.675], [7.96, 9.428, 8.491], [1.483, 1.254, 11.486], [7.848, 10.51, 10.809], [6.523, 4.466, 6.0], [3.907, 4.44, 5.862], [3.986, 0.092, 6.108], [8.292, 9.16, 10.065], [1.427, 7.761, 6.034], [8.323, 10.082, 7.065], [5.543, 4.237, 12.385], [3.194, 5.76, 12.235], [5.176, 6.732, 6.1], [1.083, 5.178, 8.686], [6.45, 5.825, 8.218], [5.37, 0.556, 8.247], [8.202, 1.702, 20.248], [7.888, 6.996, 16.109], [8.199, 4.236, 22.598], [2.708, 7.945, 17.546], [6.548, 9.39, 19.123], [10.958, 6.386, 18.466], [8.2, 8.017, 23.977], [1.204, 6.77, 22.395], [4.699, 4.241, 22.607], [6.45, 5.352, 22.881], [4.697, 8.019, 23.982], [4.12, 8.543, 19.879], [6.45, 0.108, 22.889], [1.199, 4.24, 22.607], [9.949, 1.471, 24.37], [4.666, 5.269, 18.862], [2.948, 1.475, 24.377], [4.699, 2.771, 24.001], [6.449, 1.473, 24.367], [1.061, 6.983, 20.364], [8.217, 6.983, 20.302], [8.064, 5.588, 18.818], [2.949, 9.168, 24.414], [2.949, 3.92, 24.42], [2.858, 5.999, 20.701], [9.968, 0.397, 20.731], [9.946, 3.916, 24.419], [1.202, 9.494, 22.597], [4.692, 1.522, 22.414], [8.195, 0.302, 18.821], [2.948, 6.725, 24.36], [4.88, 2.733, 18.234], [8.198, 1.518, 22.412], [10.01, 1.344, 16.232], [1.332, 0.94, 18.686], [6.461, 5.504, 20.688], [6.363, 2.872, 20.366], [3.105, 3.928, 18.248], [1.83, 1.017, 14.744], [4.687, 6.77, 22.396], [9.944, 9.563, 19.187], [1.201, 8.018, 23.982], [6.451, 9.164, 24.409], [2.949, 0.114, 22.895], [8.199, 9.49, 22.591], [1.244, 3.754, 18.993], [4.924, 0.238, 18.65], [4.697, 9.495, 22.597], [2.965, 9.645, 18.779], [1.199, 2.771, 24.002], [4.732, 1.6, 20.246], [9.95, 6.721, 24.349], [1.316, 2.056, 20.338], [9.949, 5.351, 22.881], [2.949, 5.358, 22.886], [4.741, 6.765, 20.285], [6.448, 0.324, 20.761], [6.452, 3.917, 24.42], [9.918, 4.385, 16.863], [2.98, 0.445, 20.668], [6.447, 6.724, 24.348], [1.201, 1.523, 22.414], [8.199, 2.769, 23.998], [9.846, 8.131, 20.701], [9.966, 5.578, 20.704], [9.948, 9.161, 24.407], [9.907, 2.879, 20.394], [4.682, 1.36, 16.757], [9.951, 0.108, 22.89], [6.522, 8.047, 20.597], [8.197, 6.764, 22.393], [9.805, 4.367, 18.92], [10.846, 7.343, 15.514], [2.501, 5.256, 16.814], [8.34, 8.36, 18.772], [6.546, 4.301, 18.959], [1.378, 8.824, 19.683], [7.419, 7.373, 13.622], [3.174, -0.023, 16.838], [8.468, 2.698, 14.759], [9.788, 4.032, 15.08], [3.191, 2.955, 20.192], [5.584, 6.743, 11.878], [9.33, 5.585, 14.316], [2.659, 2.614, 14.473], [8.795, 9.466, 15.504], [8.126, 3.107, 18.67], [1.481, 6.794, 16.905], [6.367, 4.638, 17.092], [9.016, 7.69, 14.727], [5.038, 6.674, 15.336], [2.556, 2.474, 16.83], [5.773, 7.894, 17.939], [11.03, 9.614, 17.287], [8.251, 0.806, 15.348], [1.228, 0.734, 16.691], [4.418, 2.43, 15.087], [6.6, 0.824, 16.232], [6.145, 6.536, 16.641], [7.966, 0.372, 13.546]]}, "run_times": ["melt and quench of 2 cells with the learned potential PET-MAD, 64 runs (172 atoms): 2,460 to 5,323 s each on 4 vCPUs (AMD EPYC, Intel Xeon).", "r²SCAN relaxation, 128 runs (172 atoms): 103 to 619 s each on 16 vCPUs (AMD EPYC, Intel Xeon).", "HSE06 single point, 4 runs (172 atoms): 422 to 573 s each on 16 vCPUs (AMD EPYC)."]}